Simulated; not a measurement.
{"material": "amorphous SiO₂/largely crystalline HfO₂ with an oxide layer of 50% La and 50% Ra", "family": "dipole layers between amorphous silica and largely crystalline hafnia", "design": {"dopant": "La", "codopant": "Ra", "share": 50}, "added_cations_1e14_per_cm2": {"La": 3.63, "Ra": 3.63}, "method": "Learned potentials made this structure. NEP89 quenched the two films, and PET-MAD relaxed them, and then, with every mass set to 25 u, melted the middle of the stack at 5000 K, held it at 3200 K for 4.5 ps, cooled it to 1400 K in 9 ps and then to 100 K, and relaxed it. r²SCAN at 500 eV (PAW, Γ point, dipole correction) then relaxed it for up to 12 steps, towards 0.12 eV/Å. Atoms tagged 0 stayed where the potentials put them, and those tagged 2 moved as one body. The undoped stacks' and crystalline oxides' values were calculated beforehand in the DFT code, with the same PAW files. A threshold shift is the vacuum step of a blank, which is the same stack with a layer of HfO₂, less this stack's.", "check_against_measurements": "This method missed its check: for six elements, differences between mean shifts were 0.32 V off, where 0.25 was allowed and predicting no change gives 0.44. That supports a large change's direction, and not its size. The other quantities are unchecked. No measured shift was compared for Ra.", "limits": "There is no silicon channel, gate metal or fixed charge, and the layer was put at the interface by hand. The potentials have no explicit long-range electrostatics. PET-MAD's energies favour large dipoles more than r²SCAN's do, so it probably exaggerates differences between layers. The slab's free faces can set its gap. The melt's height is fixed by an assumed volume for each oxide, which the added thickness mostly repeats.", "note": "This is one small glass. Its step scatters from glass to glass by 0.6 to 1.2 V, depending on the layer, so only the mean of many is a prediction. A state's shares are as the DFT code divides it among the atoms, and another division would give other shares.", "zero_of_the_shifts": "The blank only adds HfO₂ to HfO₂, which should shift nothing, yet its vacuum step lies 0.26 ± 0.05 V from that of the stack with no layer, for an unknown cause. So the zero of these shifts is unsure by about that much, and those from the blank were mostly more negative than the measured ones.", "threshold_shift_of_all_cells_V": {"mean": -1.103, "standard_error": 0.084, "cells": 127, "mean_from_the_stack_with_no_layer": -0.842}, "r2SCAN": {"vacuum_step_hafnia_less_silica_eV": -0.632, "slab_gap_eV": 3.609, "highest_filled_state_shares": {"O": 0.95, "Si": 0.0, "Hf": 0.05, "La": 0.0, "Ra": 0.0}, "lowest_empty_state_shares": {"O": 0.57, "Si": 0.02, "Hf": 0.27, "La": 0.1, "Ra": 0.05}, "threshold_shift_V": -0.991, "largest_force_left_eV_per_angstrom": 0.057, "dopants": {"La": {"effective_coordination_number": 5.23, "oxygen_bond_angstrom": 2.393, "share_of_its_oxygens_on_Si": 0.63, "share_of_its_oxygens_on_Hf": 0.68}, "Ra": {"effective_coordination_number": 6.34, "oxygen_bond_angstrom": 2.834, "share_of_its_oxygens_on_Si": 0.23, "share_of_its_oxygens_on_Hf": 0.92}}, "Si_O_Si_bridges": 39, "oxygens_on_one_Si": 18, "O_O_bonds": 0}, "structure_from_the_learned_potentials": {"cell_angstrom": [10.5, 10.5, 30.0], "elements": "O Si O Si O O O Si Si Si Si O O O O O O O Si O O O O O O O O Si Si O O O Si Si Si Si O O O O O Si O Si Si O O Si O O O Si Si Si O O Si O O O O O O O O O O Si Si O O Si O O O O Hf O Hf O Hf O O O O O O O Hf O O O O Hf O Hf Hf Hf Hf Hf O O O O O O O O Hf Hf O O O O O O O O Hf Hf O O Hf O Hf O O Hf O Hf O Hf O O Hf O Hf O Hf Hf O Hf O O La O Ra O La O O O O Ra La O O Ra Ra La O O", "tags": "111000110111011110001100110111010010110011110001111000000001000001000001122112111111121221121221221122221211112111222112122222222112112122121122111111111111111111", "positions_angstrom": [[0.41, 5.158, 14.382], [0.388, 4.613, 10.576], [6.329, 2.562, 9.795], [8.991, 2.382, 6.464], [5.299, 9.043, 7.364], [9.316, 6.219, 5.378], [7.897, 2.658, 12.3], [4.803, 9.57, 13.555], [4.609, 7.704, 7.947], [6.96, 7.695, 14.539], [9.146, 2.024, 11.504], [1.746, 10.285, 10.221], [9.418, 9.768, 7.726], [3.308, 9.891, 14.186], [6.973, 5.658, 9.88], [2.497, 7.821, 10.836], [4.324, 5.105, 9.721], [3.86, 3.095, 8.252], [1.38, 1.75, 6.824], [6.755, 5.609, 5.371], [0.75, 5.628, 11.824], [4.703, 7.956, 9.521], [10.026, 8.776, 5.378], [5.055, 3.831, 6.112], [10.337, 3.137, 11.14], [8.597, 1.269, 10.161], [8.08, 2.36, 7.818], [4.115, 7.922, 11.012], [10.301, 6.009, 13.133], [4.454, 9.196, 11.977], [10.437, 7.407, 7.576], [5.816, 3.177, 14.14], [5.292, 5.45, 6.045], [2.692, 6.386, 6.396], [2.682, 0.929, 9.511], [8.342, 5.941, 9.004], [4.935, 6.682, 11.634], [9.68, 5.337, 9.734], [0.071, 2.704, 6.737], [8.96, 0.892, 5.76], [1.79, 4.33, 9.76], [3.919, 1.048, 17.642], [1.014, 3.982, 16.6], [1.242, 8.849, 10.788], [9.948, 10.167, 6.228], [8.339, 5.241, 7.564], [8.464, 3.611, 5.546], [7.41, 1.642, 9.082], [0.785, 9.211, 12.271], [5.674, 0.412, 13.524], [7.776, 8.446, 13.346], [4.161, 2.634, 6.73], [5.199, 0.071, 7.879], [8.218, 5.172, 5.944], [0.951, 0.298, 6.225], [2.693, 2.35, 6.058], [10.4, 7.28, 5.945], [2.547, 5.174, 7.489], [3.906, 0.121, 8.857], [10.437, 8.446, 9.945], [8.208, 7.57, 8.845], [5.4, 6.366, 7.412], [3.919, 6.022, 5.361], [6.625, 0.3, 8.586], [1.715, 1.569, 8.387], [3.148, 1.779, 10.813], [4.995, 1.237, 6.752], [9.597, 8.398, 8.576], [3.162, 4.442, 8.816], [3.12, 7.67, 7.29], [1.366, 6.71, 5.544], [5.587, 5.473, 10.697], [0.087, 2.732, 20.998], [1.751, 9.67, 24.634], [1.752, 6.173, 24.639], [5.086, 6.39, 20.944], [3.349, 6.878, 17.705], [1.749, 2.67, 24.635], [9.533, 9.404, 13.467], [0.264, 6.283, 21.075], [4.384, 0.82, 20.458], [5.415, 2.44, 20.914], [2.622, 7.361, 15.925], [2.372, 7.56, 19.312], [2.898, 9.906, 20.36], [4.156, 4.423, 22.625], [1.642, 2.592, 14.019], [9.406, 4.428, 22.624], [2.902, 7.921, 24.21], [5.434, 9.63, 20.927], [0.168, 9.201, 20.657], [9.409, 7.92, 22.626], [7.984, 0.412, 17.427], [2.898, 0.921, 24.207], [6.677, 0.923, 22.822], [1.356, 9.577, 19.151], [0.316, 9.671, 23.105], [5.567, 6.172, 23.109], [4.14, 8.044, 20.528], [9.288, 7.708, 20.582], [9.402, 0.927, 22.622], [1.431, 4.423, 22.82], [9.442, 9.675, 24.573], [9.44, 2.675, 24.575], [1.137, 4.454, 19.196], [9.444, 6.172, 24.581], [0.289, 0.692, 18.626], [0.524, 8.894, 17.266], [2.142, 9.245, 15.7], [10.017, 4.548, 20.337], [6.681, 4.424, 22.819], [8.63, 0.026, 14.904], [4.843, 7.827, 18.545], [8.855, 5.458, 12.706], [4.152, 0.922, 22.625], [7.003, 6.172, 24.638], [4.193, 9.673, 24.583], [2.913, 10.24, 17.272], [0.074, 3.271, 14.995], [8.148, 0.923, 24.207], [8.116, 8.977, 19.657], [4.193, 6.17, 24.578], [8.152, 7.922, 24.209], [1.436, 7.922, 22.819], [2.898, 4.42, 24.209], [7.0, 2.674, 24.636], [6.683, 7.921, 22.821], [5.563, 2.674, 23.109], [7.002, 9.671, 24.636], [9.742, 0.004, 16.62], [3.092, 1.841, 18.84], [5.564, 9.671, 23.11], [10.411, 1.8, 16.394], [3.874, 5.087, 17.558], [0.313, 2.673, 23.106], [0.555, 10.003, 14.844], [8.15, 4.423, 24.208], [1.427, 0.922, 22.818], [0.608, 2.749, 18.195], [0.315, 6.173, 23.109], [8.868, 6.145, 19.41], [7.348, 4.407, 13.453], [4.158, 7.928, 22.628], [4.19, 2.672, 24.577], [6.714, 9.021, 17.972], [7.631, 7.957, 16.023], [8.35, 1.251, 20.223], [6.724, 6.095, 14.409], [1.777, 0.889, 12.62], [10.225, 7.487, 13.801], [8.516, 3.459, 14.899], [9.84, 0.864, 12.437], [4.484, 1.811, 16.375], [3.565, 4.342, 15.047], [6.826, 1.569, 15.358], [5.441, 8.408, 14.502], [5.146, 0.41, 18.544], [3.601, 4.318, 20.127], [9.771, 6.314, 16.779], [5.456, 2.123, 11.745], [9.324, 3.344, 18.71], [5.858, 4.425, 11.89]]}, "structure_after_r2SCAN": {"cell_angstrom": [10.5, 10.5, 30.0], "elements": "O Si O Si O O O Si Si Si Si O O O O O O O Si O O O O O O O O Si Si O O O Si Si Si Si O O O O O Si O Si Si O O Si O O O Si Si Si O O Si O O O O O O O O O O Si Si O O Si O O O O Hf O Hf O Hf O O O O O O O Hf O O O O Hf O Hf Hf Hf Hf Hf O O O O O O O O Hf Hf O O O O O O O O Hf Hf O O Hf O Hf O O Hf O Hf O Hf O O Hf O Hf O Hf Hf O Hf O O La O Ra O La O O O O Ra La O O Ra Ra La O O", "tags": "111000110111011110001100110111010010110011110001111000000001000001000001122112111111121221121221221122221211112111222112122222222112112122121122111111111111111111", "positions_angstrom": [[0.299, 5.066, 14.385], [0.372, 4.593, 10.572], [6.302, 2.557, 9.786], [8.991, 2.382, 6.464], [5.299, 9.043, 7.364], [9.316, 6.219, 5.378], [7.894, 2.622, 12.32], [4.658, 9.52, 13.567], [4.609, 7.704, 7.947], [6.873, 7.673, 14.513], [9.133, 2.004, 11.495], [1.747, 10.235, 10.202], [9.418, 9.768, 7.726], [3.156, 9.771, 14.19], [6.968, 5.65, 9.855], [2.467, 7.748, 10.792], [4.321, 5.114, 9.708], [3.86, 3.095, 8.252], [1.38, 1.75, 6.824], [6.755, 5.609, 5.371], [0.712, 5.588, 11.833], [4.686, 7.972, 9.513], [10.026, 8.776, 5.378], [5.055, 3.831, 6.112], [10.313, 3.116, 11.108], [8.574, 1.266, 10.149], [8.08, 2.36, 7.818], [4.08, 7.889, 10.996], [10.237, 5.942, 13.137], [4.351, 9.161, 11.978], [10.437, 7.407, 7.576], [5.751, 3.116, 14.08], [5.292, 5.45, 6.045], [2.692, 6.386, 6.396], [2.668, 0.903, 9.522], [8.342, 5.941, 9.004], [4.949, 6.679, 11.6], [9.682, 5.336, 9.718], [0.071, 2.704, 6.737], [8.96, 0.892, 5.76], [1.785, 4.326, 9.755], [3.693, 0.892, 17.61], [0.904, 3.846, 16.629], [1.233, 8.805, 10.781], [9.948, 10.167, 6.228], [8.339, 5.241, 7.564], [8.464, 3.611, 5.546], [7.394, 1.65, 9.081], [0.762, 9.159, 12.258], [5.491, 0.388, 13.54], [7.694, 8.386, 13.306], [4.161, 2.634, 6.73], [5.199, 0.071, 7.879], [8.218, 5.172, 5.944], [0.951, 0.298, 6.225], [2.693, 2.35, 6.058], [10.4, 7.28, 5.945], [2.547, 5.174, 7.489], [3.906, 0.121, 8.857], [10.422, 8.422, 9.942], [8.208, 7.57, 8.845], [5.4, 6.366, 7.412], [3.919, 6.022, 5.361], [6.625, 0.3, 8.586], [1.715, 1.569, 8.387], [3.126, 1.743, 10.83], [4.995, 1.237, 6.752], [9.597, 8.398, 8.576], [3.162, 4.442, 8.816], [3.12, 7.67, 7.29], [1.366, 6.71, 5.544], [5.594, 5.457, 10.685], [-0.322, 2.523, 21.055], [1.354, 9.485, 24.674], [1.355, 5.987, 24.678], [4.823, 6.27, 20.986], [3.124, 6.764, 17.686], [1.352, 2.485, 24.675], [9.45, 9.36, 13.415], [-0.108, 6.109, 21.123], [4.028, 0.636, 20.487], [5.099, 2.211, 20.968], [2.556, 7.217, 15.851], [2.106, 7.349, 19.321], [2.528, 9.749, 20.344], [3.759, 4.237, 22.665], [1.526, 2.508, 14.002], [9.009, 4.243, 22.664], [2.505, 7.736, 24.25], [5.056, 9.476, 20.982], [-0.232, 8.937, 20.568], [9.012, 7.735, 22.665], [7.791, 0.295, 17.377], [2.501, 0.736, 24.247], [6.28, 0.738, 22.861], [1.02, 9.319, 19.141], [-0.081, 9.485, 23.145], [5.17, 5.987, 23.149], [3.824, 7.875, 20.551], [8.878, 7.469, 20.603], [9.006, 0.742, 22.662], [1.034, 4.237, 22.86], [9.045, 9.489, 24.613], [9.043, 2.49, 24.614], [1.04, 4.161, 19.323], [9.047, 5.987, 24.62], [0.049, 0.483, 18.572], [0.331, 8.704, 17.189], [1.938, 9.061, 15.662], [9.844, 4.338, 20.299], [6.284, 4.238, 22.859], [8.485, -0.004, 14.83], [4.571, 7.742, 18.571], [8.793, 5.401, 12.672], [3.755, 0.737, 22.664], [6.606, 5.987, 24.678], [3.796, 9.488, 24.622], [2.742, 10.08, 17.173], [-0.016, 3.174, 15.018], [7.751, 0.738, 24.246], [7.701, 8.747, 19.675], [3.796, 5.984, 24.618], [7.755, 7.736, 24.249], [1.039, 7.736, 22.859], [2.502, 4.235, 24.249], [6.603, 2.489, 24.676], [6.286, 7.736, 22.86], [5.166, 2.488, 23.148], [6.605, 9.486, 24.675], [9.564, -0.13, 16.586], [2.766, 1.702, 18.723], [5.167, 9.486, 23.15], [10.291, 1.65, 16.353], [3.798, 5.041, 17.51], [-0.084, 2.487, 23.146], [0.396, 9.923, 14.806], [7.753, 4.238, 24.248], [1.03, 0.736, 22.858], [0.515, 2.55, 18.183], [-0.082, 5.988, 23.149], [8.616, 5.937, 19.365], [7.298, 4.376, 13.48], [3.761, 7.742, 22.668], [3.793, 2.486, 24.617], [6.442, 8.928, 17.912], [7.512, 7.957, 16.0], [8.051, 1.065, 20.191], [6.678, 6.06, 14.423], [1.745, 0.815, 12.648], [10.159, 7.438, 13.755], [8.416, 3.489, 14.982], [9.819, 0.819, 12.393], [4.357, 1.658, 16.38], [3.454, 4.228, 15.055], [6.702, 1.513, 15.374], [5.351, 8.367, 14.475], [4.873, 0.285, 18.596], [3.58, 4.161, 20.043], [9.317, 5.971, 16.764], [5.44, 2.11, 11.769], [9.222, 3.214, 18.628], [5.861, 4.411, 11.868]]}, "run_times": ["melt and quench of 2 cells with the learned potential PET-MAD, 64 runs (162 atoms): 2,928 to 5,736 s each on 4 vCPUs (AMD EPYC, Intel Xeon).", "r²SCAN relaxation, 128 runs (162 atoms): 255 to 2,929 s each on 16 vCPUs (AMD EPYC, Intel Xeon).", "HSE06 single point, 4 runs (162 atoms): 498 to 577 s each on 16 vCPUs (AMD EPYC)."]}